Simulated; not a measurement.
{"formula": "BaMoAsO6", "space_group": "P312", "property": "band gap and magnetic moments under pressure", "method": {"name": "r²SCAN+U (U = 2.7 eV on Mo), from cells of slightly less and more volume with the shape and atoms relaxed, at 0 K", "program": "dft", "known_error": "In our tests of r²SCAN on nine mostly stiff crystals without moments, the gap's dE/d ln V was on average 1.0 eV from the measured one and its dE/dP 7 meV per GPa, though a soft crystal's error per GPa can be many times that, and those tests say nothing of a magnet's slopes."}, "notes": ["The remaining notes are on the crystal's structure and ground state.", "The gap in r²SCAN+U may be too narrow, but a U on Mo or W can also open a gap in a crystal that is really a metal.", "r²SCAN+U can choose the wrong magnetic order, or give one to a crystal that really has none.", "A U can give moments to a compound with one d electron that really has none, as it does the metal SrVO₃, and VO₂, whose ions really pair."], "caution": "Some of these results are doubtful; see the notes after them.", "structure": {"cell": {"a": 5.158, "c": 5.677}, "sites": [["Ba", "1a", 0, 0, 0], ["Mo", "1d", "1/3", "2/3", 0.5], ["As", "1f", "2/3", "1/3", 0.5], ["O", "6l", 0.4106, 0.0175, 0.3107]], "relaxed_in": "r²SCAN+U (U = 2.7 eV on Mo)", "starting_structure": "a calculated one from the Alexandria database"}, "values": {"gap_slope_with_pressure_meV_per_GPa": 3.6, "gap_slope_with_log_volume_eV": -0.33, "least_direct_gap_slope_with_log_volume_eV": -0.71, "log_moment_slope_with_log_volume": 0.12, "hydrostatic_bulk_modulus_GPa": 91.3}, "ground_state": {"method": "r²SCAN+U", "program": "dft", "energy_above_hull_meV_per_atom": 54, "band_gap_eV": 1.97, "magnetic_order": "antiferromagnetic"}, "notes_on_the_results": {"notes": ["With 2% less and more volume (steps of 0.02 in ln V), and the shape and atoms relaxed, in the same magnetic order, the pressure changes by +1.90 and −1.75 GPa, which is a bulk modulus of 91.3 GPa. Each 1% of volume changes a by 0.16% and c by 0.68%.", "The r²SCAN+U gap changes by +7 meV when squeezed and by −6 meV when stretched, so dE/d ln V is −0.33 eV and dE/dP is 3.6 meV per GPa.", "The least direct gap changes by +16 meV when squeezed and by −12 meV when stretched, so its dE/d ln V is −0.71 eV and its dE/dP is 7.8 meV per GPa.", "The integral of the spin density's size, which is 0.12 μB per atom, changes by −0.24% when squeezed and by +0.26% when stretched, so d ln m/d ln V is 0.12.", "A slope of under 1 eV in the volume is within the method's error, so even its sign is unsure."]}, "run_times": {"this_property": ["r²SCAN+U relaxation in a fixed cell, 7 runs (18 atoms, 147 k-points, spin-polarised): from 32 s (3 steps) to 76 s (5 steps) on 16 vCPUs, summing to 5.8 min.", "r²SCAN+U single point with band energies, 3 runs (18 atoms, 147 k-points, bands at 42 k-points, spin-polarised): 27 to 49 s each on 16 vCPUs (AMD EPYC), summing to 1.8 min.", "Together these used 2.0 vCPU-hours."]}}